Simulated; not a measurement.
{"formula": "YBiO3", "space_group": "R3c", "property": "Seebeck coefficient against doping and temperature", "of": {"carriers": "electrons"}, "method": {"name": "Boltzmann equation at a constant relaxation time, on HSE06's bands with spin–orbit coupling, as our own script fitted them to its levels and r²SCAN's", "program": "The DFT code and BoltzTraP2 26.3.1"}, "notes": ["BoltzTraP2 interpolated the bands from 197 k-points that symmetry leaves distinct, and misses further points near the edges by about 2 meV.", "Each mass is that of one parabolic band with as many electrons and the same conductivity or Seebeck coefficient.", "The values without an axis are for grains of all orientations side by side.", "While one sign of carrier conducts, the coefficient depends on how the relaxation time changes with energy, and not on its length. The second set of values has scattering in proportion to the density of states, which in doped crystals missed measurements by more, nearly always falling short, and sometimes had the wrong sign.", "The highest power factor is sought among the dopings of 10¹⁷ to 10²¹ per cm³ that give the coefficient the carriers' own sign, and leave the Fermi level within 0.5 eV of the gap.", "Doping only moves the Fermi level in the static crystal's bands, which is crude at 10²¹ per cm³. Phonon drag and polarons are left out, and whether the crystal can be so doped or so heated isn't calculated.", "The remaining notes are on the crystal's structure and ground state.", "With spin–orbit coupling a gap in r²SCAN is usually too narrow, so it needn't be nearer the real one than the gap without."], "caution": "Some of these results are doubtful; see the notes after them.", "structure": {"cell": {"a": 6.055, "c": 15.025}, "sites": [["Y", "6a", 0, 0, 0], ["Bi", "6a", 0, 0, 0.2119], ["O", "18b", 0.0464, 0.2907, 0.1118]], "relaxed_in": "r²SCAN", "starting_structure": "a calculated one from the Materials Project"}, "values": {"net_doping_per_cm3": [1e+18, 1e+19, 1e+20, 1e+21], "seebeck_coefficient_microvolt_per_K": {"300 K": [-566, -369, -182, -53], "600 K": [-658, -460, -266, -100], "900 K": [-711, -513, -316, -135]}, "seebeck_coefficient_with_scattering_by_density_of_states_microvolt_per_K": {"300 K": [-510, -314, -133, -7], "600 K": [-597, -399, -206, -39], "900 K": [-649, -451, -255, -75]}, "seebeck_coefficient_by_axis_microvolt_per_K": {"a": {"300 K": [-567, -370, -182, -57], "600 K": [-661, -463, -270, -105], "900 K": [-716, -517, -321, -140]}, "c": {"300 K": [-563, -366, -180, -45], "600 K": [-651, -453, -258, -86], "900 K": [-700, -502, -305, -122]}}, "conductivity_over_relaxation_time_1e18_per_ohm_m_s": {"300 K": [0.032, 0.32, 3.1, 24], "600 K": [0.027, 0.27, 2.6, 20], "900 K": [0.022, 0.22, 2.1, 17]}, "conductivity_over_relaxation_time_by_axis_1e18_per_ohm_m_s": {"a": {"300 K": [0.033, 0.33, 3.2, 25], "600 K": [0.028, 0.28, 2.7, 22], "900 K": [0.023, 0.23, 2.3, 19]}, "c": {"300 K": [0.03, 0.3, 2.9, 21], "600 K": [0.025, 0.24, 2.4, 17], "900 K": [0.019, 0.19, 1.8, 14]}}, "fermi_level_above_the_conduction_band_bottom_eV": {"300 K": [-0.11, -0.04, 0.03, 0.17], "600 K": [-0.27, -0.15, -0.03, 0.15], "900 K": [-0.47, -0.29, -0.1, 0.12]}, "conductivity_mass_in_electron_masses": {"300 K": [0.88, 0.89, 0.91, 1.2], "600 K": [1.0, 1.0, 1.1, 1.4], "900 K": [1.3, 1.3, 1.3, 1.6]}, "seebeck_mass_in_electron_masses": {"300 K": [1.8, 1.8, 1.8, 1.8], "600 K": [1.8, 1.8, 1.8, 1.8], "900 K": [1.8, 1.8, 1.8, 1.8]}, "highest_power_factor_over_relaxation_time_1e10_W_per_m_K2_s": {"300 K": 11, "600 K": 24, "900 K": 33}, "doping_at_that_power_factor_per_cm3": {"300 K": 2e+20, "600 K": 4e+20, "900 K": 6e+20}, "seebeck_coefficient_at_that_power_factor_microvolt_per_K": {"300 K": -139, "600 K": -160, "900 K": -174}, "gap_of_these_bands_eV": 3.84}, "ground_state": {"method": "r²SCAN", "program": "dft", "energy_above_hull_meV_per_atom": 65, "magnetic_order": "none"}, "notes_on_the_results": {"notes": ["The bands are r²SCAN's, corrected by a fit to HSE06's own levels at 65 k-points. Near the edges the fit misses a point that is left out of it by about 11 meV, on average.", "The bands have a gap of 3.84 eV, against a gap of 3.13 eV in r²SCAN with spin–orbit coupling.", "Within 0.3 eV of their bottom, the conduction bands have minima at a point near k = (0.14, 0.43, 1) (6 valleys, in one spin–orbit branch). Here k is in the reciprocal axes of the conventional cell. Near the valence band's top the fit misses one of HSE06's own levels by 39 meV. Valleys with a barrier of under 15 meV between them count as one. Where the coupling parts the spins, a valley that is named for a point may lie beside it.", "The remaining notes are on the crystal's structure and ground state.", "Another structure of this formula, one built by analogy in space group C2/c, lies 14 meV per atom below the crystal.", "Without spin–orbit coupling, a wide gap in r²SCAN of an oxide of Bi is typically within about 10% of the measured edge of absorption."], "on_the_method": {"known_error": "In our only tests with gaps over 1 eV in r²SCAN, on three oxides and TiCoSb, whose gaps reach 2.2 eV, it fell short of all 14 measured coefficients, typically by a third."}}, "run_times": {"this_property": ["r²SCAN+SOC single point with band energies, 4 runs (10 atoms, 4×4×4 k-mesh): from 14 s (bands at 32 k-points) to 34 s (bands at 156 k-points) on 16 vCPUs, summing to 81 s.", "r²SCAN+SOC single point with band energies, 2 runs (10 atoms, 4×4×4 k-mesh, bands at 6 k-points): 22 to 24 s each on 4 vCPUs (AMD EPYC).", "Gaussian-process model of a hybrid's correction to the bands, 4 runs: 1 to 3 s each on 4 vCPUs (AMD EPYC), summing to 7 s.", "HSE06+SOC single point with band energies, 3 runs (10 atoms, 3×3×3 k-mesh, light settings): from 1.8 min (bands at 18 k-points) to 2.7 min (bands at 23 k-points) on 16 vCPUs (AMD EPYC), summing to 6.5 min.", "BoltzTraP2, band interpolation and Boltzmann transport (10 atoms, 12 bands, 197 irreducible k-points): 7 s on 4 vCPUs (AMD EPYC).", "BoltzTraP2, band interpolation and search for valleys (10 atoms, 12 bands, 197 irreducible k-points): 3 s on 4 vCPUs (AMD EPYC).", "Together these used 2.2 vCPU-hours."]}}